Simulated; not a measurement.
{"formula": "La3Si2O8Cl", "space_group": "C2/c", "property": "Seebeck coefficient against doping and temperature", "of": {"carriers": "holes"}, "method": {"name": "Boltzmann equation at a constant relaxation time, on r²SCAN's bands with spin–orbit coupling", "program": "The DFT code and BoltzTraP2 26.3.1", "known_error": "In our only tests with gaps over 1 eV in r²SCAN, on three oxides and TiCoSb, whose gaps reach 2.2 eV, it fell short of all 14 measured coefficients, typically by a third. Our checks add no k-points between the lines that a note describes, so a value can occasionally be off by several times what they show, above all where many bands cross near an edge, as in a supercell."}, "notes": ["Each mass is that of one parabolic band with as many holes and the same conductivity or Seebeck coefficient.", "The values without an axis are for grains of all orientations side by side. In so low a symmetry the axes are the conductivity's principal ones, which are found anew at each doping and temperature.", "While one sign of carrier conducts, the coefficient depends on how the relaxation time changes with energy, and not on its length. The second set of values has scattering in proportion to the density of states, which in doped crystals missed measurements by more, nearly always falling short, and sometimes had the wrong sign.", "Doping only moves the Fermi level in the static crystal's bands, which is crude at 10²¹ per cm³. Phonon drag and polarons are left out, and whether the crystal can be so doped or so heated isn't calculated.", "The remaining notes are on the crystal's structure and ground state.", "The gap in r²SCAN is typically 20 to 30% too narrow, by our tests."], "caution": "Some of these results are doubtful; see the notes after them.", "structure": {"cell": {"a": 14.547, "b": 6.53, "c": 8.855, "beta": 98.39}, "sites": [["La", "4e", 0, 0.0676, 0.25], ["La", "8f", 0.1849, 0.3963, 0.67], ["Si", "8f", 0.1583, 0.0557, 0.0265], ["O", "8f", 0.0789, 0.1209, 0.5323], ["O", "8f", 0.145, 0.2354, 0.1467], ["O", "8f", 0.1545, 0.1175, 0.8486], ["O", "8f", 0.2412, 0.4435, 0.4187], ["Cl", "4e", 0, 0.5257, 0.25]], "relaxed_in": "r²SCAN", "starting_structure": "a measured one from the Crystallography Open Database"}, "values": {"net_doping_per_cm3": [1e+18, 1e+19, 1e+20, 1e+21], "seebeck_coefficient_microvolt_per_K": {"300 K": [736, 538, 341, 152], "600 K": [801, 603, 404, 207], "900 K": [839, 640, 442, 244]}, "seebeck_coefficient_with_scattering_by_density_of_states_microvolt_per_K": {"300 K": [667, 469, 275, 111], "600 K": [767, 569, 371, 181], "900 K": [814, 616, 418, 222]}, "seebeck_coefficient_by_axis_microvolt_per_K": {"best conducting": {"300 K": [738, 540, 343, 154], "600 K": [798, 600, 401, 203], "900 K": [833, 635, 436, 239]}, "second": {"300 K": [731, 532, 335, 147], "600 K": [797, 598, 400, 203], "900 K": [830, 632, 434, 236]}, "third": {"300 K": [743, 545, 348, 157], "600 K": [815, 616, 418, 223], "900 K": [861, 662, 464, 268]}}, "conductivity_over_relaxation_time_1e18_per_ohm_m_s": {"300 K": [0.0059, 0.059, 0.58, 4.9], "600 K": [0.0037, 0.037, 0.37, 3.3], "900 K": [0.0027, 0.027, 0.27, 2.6]}, "conductivity_over_relaxation_time_by_axis_1e18_per_ohm_m_s": {"best conducting": {"300 K": [0.0086, 0.086, 0.84, 7.3], "600 K": [0.0054, 0.054, 0.53, 4.9], "900 K": [0.0039, 0.039, 0.39, 3.6]}, "second": {"300 K": [0.0057, 0.057, 0.55, 4.6], "600 K": [0.0034, 0.034, 0.34, 3.1], "900 K": [0.0025, 0.025, 0.25, 2.3]}, "third": {"300 K": [0.0034, 0.034, 0.33, 2.9], "600 K": [0.0023, 0.023, 0.22, 2.1], "900 K": [0.0018, 0.018, 0.18, 1.7]}}, "fermi_level_below_the_valence_band_top_eV": {"300 K": [-0.16, -0.1, -0.04, 0.03], "600 K": [-0.38, -0.26, -0.14, -0.02], "900 K": [-0.62, -0.44, -0.26, -0.08]}, "conductivity_mass_in_electron_masses": {"300 K": [4.8, 4.8, 4.9, 5.8], "600 K": [7.6, 7.6, 7.7, 8.4], "900 K": [10, 10, 10, 11]}, "seebeck_mass_in_electron_masses": {"300 K": [6.6, 6.6, 6.6, 6.2], "600 K": [5.4, 5.4, 5.4, 5.1], "900 K": [4.8, 4.8, 4.8, 4.7]}, "highest_power_factor_over_relaxation_time_1e10_W_per_m_K2_s": {"300 K": 12, "600 K": 14, "900 K": 15}, "doping_at_that_power_factor_per_cm3": {"300 K": 7e+20, "600 K": 1e+21, "900 K": 1e+21}, "seebeck_coefficient_at_that_power_factor_microvolt_per_K": {"300 K": 180, "600 K": 207, "900 K": 244}, "gap_of_these_bands_eV": 5.21}, "ground_state": {"method": "r²SCAN", "program": "dft", "energy_above_hull_meV_per_atom": 0, "magnetic_order": "none"}, "notes_on_the_results": {"notes": ["The bands have a gap of 5.21 eV, against a gap of 5.30 eV without spin–orbit coupling. r²SCAN puts empty f bands too low and filled ones too high, so these results would be unreliable if the narrow f bands of La lay near a band edge, which this calculation doesn't tell.", "Within 0.3 eV of their top, the valence bands have maxima at Γ (one valley), at a point near k = (0.98, 0.35, 0) (2 valleys, 0.01 eV lower), at Γ (one valley, 0.04 eV lower), at the zone-boundary point k = (1, 0, −0.5) (one valley, 0.11 eV lower) and further off at other points. Here k is in the reciprocal axes of the conventional cell. Valleys with a barrier of under 15 meV between them count as one. Where two bands cross, the interpolation can make the crossing look like a valley.", "The sums count the calculated bands' states within 1.2 eV of the band edges, with BoltzTraP2's limit on the Fermi function's argument (fd._FD_XMAX) set to 60. For the second set, our script finds the mean squared velocity at each energy in bins of 0.005 meV, on up to eight randomly shifted k-meshes.", "BoltzTraP2 interpolated the bands from 874 k-points that symmetry leaves distinct, and misses further points near the edges by about 1 meV. The crystal's lattice planes lie up to 8.8 Å apart, so each k-point near a band edge was put on a line of 16 across the zone, at right angles to those planes. As a check, the sums were repeated with lines of half as many, and with a Fourier series that is smoother from one line to the next, each time with other random shifts. That changes the given tables of Seebeck coefficients and conductivities by 2% or less, with a coefficient's size taken as at least 86 μV/K and at most 500.", "The highest power factor is sought among the dopings of 10¹⁷ to 10²¹ per cm³ that give the coefficient the carriers' own sign, and leave the Fermi level within 0.5 eV of the gap. At 600 and 900 K it is still rising at one of those limits."]}, "run_times": {"this_property": ["r²SCAN+SOC single point with band energies, 2 runs (28 atoms, 30 k-points): 19 s (bands at 31 k-points) and 81 s (bands at 70 k-points) on 16 vCPUs.", "r²SCAN+SOC single point with band energies, 5 runs (28 atoms, 30 k-points): from 2.5 min to 5.9 min (both of those: bands at 162 k-points) on 16 vCPUs (Intel Xeon), summing to 22 min.", "BoltzTraP2, band interpolation and Boltzmann transport, 3 runs (28 atoms, 48 bands): from 29 s to 55 s (both of those: 874 irreducible k-points) on 4 vCPUs, summing to 1.9 min.", "BoltzTraP2, band interpolation and search for valleys (28 atoms, 48 bands, 69 irreducible k-points): 2 s on 4 vCPUs (AMD EPYC).", "Together these used 6.4 vCPU-hours."]}}